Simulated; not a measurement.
{"material": "perovskite SrTiO₃ with 1 Hf for Ti in 4 formula units, as a (111) film at −2% biaxial strain", "wanted": "its permittivity, soft modes and gap, as a capacitor's dielectric", "series": ["perovskite SrTiO₃ with 1 Hf for Ti in 4 formula units, as a (hkl) film at −2% biaxial strain: the film's plane changes", "perovskite SrTiO₃ with 1 M for Ti in 4 formula units, as a (111) film at −2% biaxial strain: M changes", "perovskite SrTiO₃ with 1 Hf for Ti in 4 formula units, as a (111) film under biaxial strain: the strain changes"], "method": "Plane-wave PAW DFT in VASP 6.6.1 (a patched build, r10), at 0 K and without spin, in a neutral periodic cell, Sr₄Ti₃HfO₁₂. It has a cutoff of 600 eV, mostly the GW potentials, a correction for Pulay stress, and 16 k-points, moved a quarter of a step off Γ. The learned potential PET-MAD searched for distortions from 33 shaken starts, and PBEsol relaxed its lowest minimum. Each functional relaxed the atoms and the lattice itself, and went on downhill wherever a vibration at Γ was unstable, alone or with a strain, whose stiffness was taken from the learned potential. So only distortions with this cell's period were tried. The film is a bulk cell with no surfaces, which can stretch and shear out of its plane. Its strain is counted from the stress-free cell's lattice in the same functional, made cubic at its own volume, and is positive in tension. Force constants are by central differences: along all 57 directions in PBEsol, and along the soft and polar ones (13 in r²SCAN+rVV10 and 16 in the LDA) in the others, with PBEsol's between the rest. Optical permittivities and Born charges are by perturbation theory, which VASP doesn't have for meta-GGAs. So each permittivity that is labelled r²SCAN+rVV10 has that functional's structure and forces, but PBEsol's optical part and Born charges on that structure. For fields of 1 MV/cm, the atoms are relaxed at fixed strain under the field's forces on their zero-field Born charges, with the symmetry that the field leaves. Gaps are on a finer mesh through Γ. A hybrid's is for the r²SCAN+rVV10 structure, as PBEsol's gap there plus the hybrid's change from it on a coarse mesh. The dielectric-dependent hybrid is PBE0 with its share of exact exchange set to 1 over PBEsol's mean optical permittivity there.", "definitions": "Permittivities are relative and at fixed strain, for one domain with classical ions at 0 K, and have no part from moving walls, hopping defects or carriers. a, b and c are the conventional axes of the ideal perovskite structure, as this cell deforms them. Where it shears them, values along a, b and c are along the three perpendicular directions that lie nearest to them. A mean is a third of the trace. A numerical range is for every force constant being 0.1 eV/Å² stiffer or softer, and a permittivity is given as over a value where a direction that carries a dipole is too flat to resolve. The permittivity between two fields is the change in electric displacement over the change in field, each applied to the relaxed cell. An axis's soft mode is the lowest transverse vibration that gives at least a tenth of the ions' permittivity along it, or else the one that gives most. Where several give about a tenth, a slight change in the forces can change which that is. Even with no strain, a film's plane can split equal vibrations, and so their share. A negative frequency is an imaginary one. A polar distortion is one that allows a polarisation which the ions on their ideal sites wouldn't, and may be only a dopant's off-centring. Shifts are from the nearest ideal sites, less the anions' mean shift. Their polarisation has no part from the electrons, and includes that of the atoms that move around a dopant or vacancy, which isn't ferroelectricity. Space groups hold within 0.012 Å, and coordinations are Hoppe's effective ones. A cell's framework is the bonds of the cations on Ti's sites, up to 1.3 times each one's mean length. The cell counts as its phase while it keeps most of the ideal framework's bonds, gains few others, and keeps roughly its shape, so it may be tilted, distorted, or rebuilt around a dopant.", "known_errors": ["Against measurements, where the first method is judged by marks that were set beforehand. In these checks alone, a cell with any polar distortion counts as having a 1/ε of 0, since none of the measured crystals is ferroelectric.", "1/ε of titanates and KTaO₃ at room temperature, in r²SCAN+rVV10, PBEsol and the LDA: 5 values are off by a mean 46%, 61% and 32%, or with signs −43%, −61% and −12% (mark 20%). That misses. Scored again afterwards, with each polar cell's own permittivity: 5 values are off by a mean 36%, 42% and 32%, or with signs −33%, −41% and −12%.", "1/ε of rutile, titanates and BaZrO₃ under 50 K, in r²SCAN+rVV10, PBEsol and the LDA: 6 values are off by a mean 32%, 49% and 31%, or with signs −27%, −49% and −2.7% (mark 20%). That misses.", "1/ε between undoped oxides or their axes, in r²SCAN+rVV10, PBEsol and the LDA: 20 changes are off by 23%, 24% and 26% of their mean size (mark 50%); the sign is right in 20, 20 and 20 of 20 (mark 80%). That passes. Scored again afterwards, with each polar cell's own permittivity: 20 changes are off by 24%, 26% and 26% of their mean size; the sign is right in 20, 19 and 20 of 20.", "1/ε with doping or alloying, in rutile, perovskites and MgO, where Al in rutile has only a sign, in r²SCAN+rVV10, PBEsol and the LDA: 7 changes are off by 132%, 122% and 136% of their mean size (mark 50%); the sign is right in 8, 5 and 7 of 10 (mark 80%). That misses. Scored again afterwards, with each polar cell's own permittivity: 7 changes are off by 62%, 72% and 63% of their mean size; the sign is right in 8, 6 and 7 of 10.", "Whether a crystal, alloy or strained film is ferroelectric when cold, in r²SCAN+rVV10, PBEsol and the LDA: it's right in 17, 15 and 17 of 19 (mark 80%). That passes.", "Anatase's soft mode under strain, with no measurement on strained rutile, in r²SCAN+rVV10, PBEsol and the LDA: 3 changes are off by 113%, 121% and 62% of their mean size (mark 50%); the sign is right in 3, 3 and 3 of 3 (mark 100%). That misses.", "SrTiO₃'s permittivity between ±1 MV/cm at room temperature, from a fit that is probably extrapolated, and which of two directions in rutile a field lowers more, in r²SCAN+rVV10, PBEsol and the LDA: 1 value is off by 39%, 54% and 17%, or with signs 39%, 54% and 17% (mark 30%); the sign is right in 1, 1 and 1 of 1 (mark 100%). That misses.", "Undoped oxides' soft modes at room temperature, in r²SCAN+rVV10, PBEsol and the LDA: 11 values are off by a mean 17%, 27% and 15%, or with signs −14%, −27% and −9% (mark 15%). That misses.", "Lattice constants from rutile to RuO₂, IrO₂ and SnO₂, in r²SCAN+rVV10, PBEsol and the LDA: 6 changes are off by 10%, 17% and 16% of their mean size (mark 20%); the sign is right in 6, 6 and 6 of 6 (mark 100%). That passes.", "Undoped oxides' lattice constants at room temperature, in r²SCAN+rVV10, PBEsol and the LDA: 12 values are off by a mean 0.2%, 0.3% and 1.2%, or with signs −0.2%, −0.3% and −1.2% (mark 0.5%). That passes.", "Undoped oxides' optical permittivity, which for the first method is PBEsol's on its structure, in r²SCAN+rVV10, PBEsol and the LDA: 7 values are off by a mean 15%, 16% and 15%, or with signs 15%, 16% and 15% (mark 10%). That misses.", "Undoped oxides' gaps, mostly optical ones, in HSE06, the dielectric-dependent hybrid, r²SCAN+rVV10, PBEsol and the LDA: 18 values are off by a mean 8%, 6%, 29%, 42% and 40%, or with signs −2.6%, 3.0%, −29%, −42% and −40% (mark 10%); 11 changes are off by 38%, 20%, 38%, 48% and 43% of their mean size (mark 50%); the sign is right in 10, 11, 10, 9 and 10 of 11 (mark 80%). That passes.", "Undoped SrTiO₃ is slightly ferroelectric here in r²SCAN+rVV10 and PBEsol, but not in the LDA, so a change that undoes this can raise its permittivity. The real crystal isn't polar even when cold, because of its ions' quantum motion, which is left out here.", "A ferroelectric cell's permittivity is that of one frozen domain. So a dopant or strain that makes it more polar can lower it here, and yet raise it at room temperature, by bringing the Curie point nearer. No such permittivity has a check against measurements.", "A finer k-mesh moved a soft mode's force constant by up to 0.1 eV/Å² in rutile, anatase and SrTiO₃, which is about 3% of a permittivity of 100, and 30% of one of 1,000. Equivalent axes can differ by as much. Four cases were repeated whole on finer meshes, which moved their gaps by under 1%.", "In the first 63 repeats in Quantum ESPRESSO, with other potentials, PBEsol's 1/ε differed by a median 3%. Soft crystals differed more: KTaO₃'s permittivity was about 330 here and 2,500 there, and BaO's 109 and 75.", "A doped cell is one arrangement, and not an average over them. So the arrangement, and the cell's shape, can decide the sign of a change, and of a trend with the share.", "The learned potential slightly favours polar forms. Of the first 135 cells that were searched again from another seed, two ended lower, by 1 and 4 meV per formula unit. "], "doubts": ["Some of these results are doubtful; see the notes after them."], "static_permittivity_normal_to_the_film": {"r²SCAN+rVV10": 256, "PBEsol": 401, "LDA": 171}, "static_permittivity_along_a_b_c": {"r²SCAN+rVV10": [263, 243, 65.2], "PBEsol": [378, 422, 58.3], "LDA": [192, 151, 96.8]}, "mean_static_permittivity": {"r²SCAN+rVV10": 190, "PBEsol": 286, "LDA": 147}, "principal_static_permittivities": {"r²SCAN+rVV10": [64.7, 168, 338], "PBEsol": [58.0, 228, 570], "LDA": [93.5, 134, 212]}, "optical_permittivity_along_a_b_c": {"PBEsol on the r²SCAN+rVV10 structure": [5.7, 5.71, 5.62], "PBEsol": [5.68, 5.71, 5.58], "LDA": [5.74, 5.75, 5.69]}, "normal to the film": {"static_permittivity's_numerical_range": {"r²SCAN+rVV10": [218, 312], "PBEsol": [304, 600], "LDA": [156, 191]}, "permittivity_between_fields_of_±1_MV_per_cm": {"r²SCAN+rVV10": 191, "PBEsol": 153, "LDA": 161}, "polarisation_gained_in_each_field_uC_per_cm2": {"r²SCAN+rVV10": [24.09, 9.49], "PBEsol": [17.19, 9.79], "LDA": [18.31, 10.01]}, "energy_stored_in_each_field_J_per_cm3": {"r²SCAN+rVV10": [3.66, 3.75], "PBEsol": [5.82, 3.69], "LDA": [4.19, 4.27]}}, "soft_mode_along_a_b_c_per_cm": {"r²SCAN+rVV10": [64, 64, 139], "PBEsol": [48, 48, 199], "LDA": [69, 81, 112]}, "its_share_of_the_ions'_permittivity": {"r²SCAN+rVV10": [0.56, 0.58, 0.21], "PBEsol": [0.64, 0.68, 0.45], "LDA": [0.12, 0.27, 0.16]}, "the_cell's_lowest_and_highest_optical_vibration_per_cm": {"PBEsol": [48, 853]}, "gap_eV": {"r²SCAN+rVV10": 2.5, "PBEsol": 2.12, "LDA": 2.1, "HSE06": 3.63, "dielectric-dependent hybrid": 3.7}, "dielectric-dependent_hybrid's_share_of_exact_exchange": 0.176, "space_group": {"r²SCAN+rVV10": "P1, with a polar distortion", "PBEsol": "P1, with a polar distortion", "LDA": "P1, with a polar distortion"}, "a_b_c_A": {"r²SCAN+rVV10": [3.895, 3.905, 3.935], "PBEsol": [3.89, 3.903, 3.931], "LDA": [3.853, 3.869, 3.895]}, "angles_deg": {"r²SCAN+rVV10": [88.5, 88.6, 89.0], "PBEsol": [88.4, 88.6, 89.0], "LDA": [88.3, 88.6, 88.9]}, "volume_per_formula_unit_A3": {"r²SCAN+rVV10": 59.8, "PBEsol": 59.63, "LDA": 57.99}, "mean_polar_shift_of_Ti_along_a_b_c_A": {"r²SCAN+rVV10": [-0.01, -0.003, -0.055], "PBEsol": [-0.017, -0.001, -0.064], "LDA": [-0.001, 0.005, -0.043]}, "polarisation_of_the_ions'_shifts_by_formal_charges_uC_per_cm2": {"r²SCAN+rVV10": 6.2, "PBEsol": 7.5, "LDA": 5.0}, "mean_angle_at_the_anions_that_join_octahedra_deg": {"r²SCAN+rVV10": 167.0, "PBEsol": 165.7, "LDA": 165.0}, "as_a_film": {"normal_along_a_b_c": [0.58, 0.58, 0.57], "mean_stress_in_the_plane_GPa": {"r²SCAN+rVV10": -7.2, "PBEsol": -6.5, "LDA": -7.0}, "energy_over_the_stress-free_cell_meV_per_formula_unit": {"r²SCAN+rVV10": 53.8, "PBEsol": 48.0, "LDA": 49.8}}, "what_explains_them_in_r²SCAN+rVV10": {"by_element": {"Sr": {"mean_bond_A": 2.701, "shortest_bond_A": 2.512, "coordination": 10.5, "largest_shift_A": 0.1, "mean_PBEsol_born_charge_along_a_b_c_e": [2.49, 2.52, 2.59]}, "Hf": {"mean_bond_A": 2.042, "shortest_bond_A": 2.033, "coordination": 6.0, "largest_shift_A": 0.01, "mean_PBEsol_born_charge_along_a_b_c_e": [6.43, 6.38, 6.54]}, "Ti": {"mean_bond_A": 1.942, "shortest_bond_A": 1.878, "coordination": 5.9, "largest_shift_A": 0.08, "mean_PBEsol_born_charge_along_a_b_c_e": [6.85, 6.88, 6.59]}, "O": {"largest_shift_A": 0.4, "mean_PBEsol_born_charge_along_a_b_c_e": [-3.08, -3.09, -3.05]}}, "framework's_bonds": {"ideal": 24, "lost": 0, "new": 0}, "valence_edge": {"over_the_mean_potential_at_the_oxygen_cores_eV": 121.99, "elements'_shares": {"O": 0.97}}, "conduction_edge": {"over_the_mean_potential_at_the_oxygen_cores_eV": 124.5, "elements'_shares": {"Ti": 0.95}}}, "changes": {"from": "perovskite SrTiO₃ with 1 Hf for Ti in 4 formula units, as a (111) film at 0% biaxial strain", "1000 over the static permittivity normal to the film": {"r²SCAN+rVV10": -5.7, "PBEsol": -10.3, "LDA": -0.1, "methods_agree_on_the_sign": "too close to tell"}, "1000 over the mean static permittivity": {"r²SCAN+rVV10": -3.1, "PBEsol": -8.0, "LDA": 0.9, "methods_agree_on_the_sign": "no"}, "the permittivity between fields of ±1 MV/cm normal to the film": {"r²SCAN+rVV10": 37.0, "PBEsol": -16.0, "LDA": 24.0, "methods_agree_on_the_sign": "no"}, "the gap, in eV": {"r²SCAN+rVV10": -0.07, "PBEsol": -0.15, "LDA": -0.01, "HSE06": -0.08, "dielectric-dependent hybrid": -0.1, "methods_agree_on_the_sign": "too close to tell"}}, "r²SCAN+rVV10_structure": {"cell_A": [[3.922, 3.941, 0.136], [3.867, -3.867, 0.0], [-0.056, -0.075, -7.869]], "fractional_positions": {"Sr": "0.0070 0.0001 0.4922; 0.9937 0.9999 0.0104; 0.4999 0.4964 0.4935; 0.4990 0.5018 0.0095", "Hf": "0.9992 0.5000 0.7497", "Ti": "0.9981 0.4994 0.2499; 0.5002 0.0007 0.7585; 0.4982 0.9982 0.2573", "O": "0.0188 0.5240 0.4913; 0.9827 0.4770 0.0069; 0.3026 0.2893 0.7435; 0.4845 0.9788 0.4949; 0.2400 0.2391 0.2514; 0.5183 0.0214 0.9994; 0.2119 0.8043 0.7673; 0.2616 0.7396 0.2300; 0.7864 0.1968 0.7290; 0.6960 0.7105 0.7530; 0.7400 0.2612 0.2668; 0.7616 0.7617 0.2455"}}, "notes_on_the_results": {"doubts": ["In PBEsol a vibration that carries a dipole is so soft that the static permittivity normal to the film is uncertain by more than 20%.", "The dopants have one of several orientations to the film, the same at every strain. In the stress-free cell, PBEsol's permittivity is 89.2 normal to this plane, and 89.2 to 104 over the planes that are equivalent without dopants or distortions.", "In r²SCAN+rVV10, PBEsol and the LDA a field of 1 MV/cm seems to switch the cell to another polarisation or form, which may even lie slightly lower, so the permittivity between the fields includes that jump, and may not be reversible.", "In r²SCAN+rVV10, PBEsol and the LDA the cell is polar, so its permittivity may be a frozen ferroelectric's, and far from that at room temperature."]}, "run_times": ["a search with the learned potential PET-MAD, 2 runs (20 atoms): 65 to 76 s each on 16 vCPUs (AMD EPYC, Intel Xeon).", "PBEsol relaxation in VASP, 5 runs (20 atoms): 228 to 389 s each on 16 vCPUs (AMD EPYC, Intel Xeon).", "PBEsol forces on displaced atoms in VASP, 14 runs (20 atoms): 642 to 1,220 s each on 16 vCPUs (AMD EPYC, Intel Xeon).", "r²SCAN+rVV10 relaxation in VASP, 3 runs (20 atoms): 559 to 1,263 s each on 16 vCPUs (AMD EPYC).", "PBEsol permittivity and Born charges by perturbation theory in VASP, 3 runs (20 atoms): 616 to 730 s each on 16 vCPUs (AMD EPYC).", "r²SCAN+rVV10 forces on displaced atoms in VASP, 15 runs (20 atoms): 572 to 1,258 s each on 16 vCPUs (AMD EPYC).", "r²SCAN+rVV10 relaxation under constant forces in VASP, 5 runs (20 atoms): 462 to 1,413 s each on 16 vCPUs (AMD EPYC).", "r²SCAN+rVV10 levels on a fine mesh in VASP (20 atoms): 359 s on 16 vCPUs (AMD EPYC).", "PBEsol relaxation under constant forces in VASP, 2 runs (20 atoms): 438 to 439 s each on 16 vCPUs (AMD EPYC).", "PBEsol levels on a fine mesh in VASP, 3 runs (20 atoms): 194 to 279 s each on 16 vCPUs (AMD EPYC).", "LDA relaxation in VASP, 2 runs (20 atoms): 380 to 462 s each on 16 vCPUs (AMD EPYC).", "LDA forces on displaced atoms in VASP, 8 runs (20 atoms): 159 to 592 s each on 16 vCPUs (AMD EPYC, Intel Xeon).", "LDA permittivity and Born charges by perturbation theory in VASP (20 atoms): 537 s on 16 vCPUs (AMD EPYC).", "LDA relaxation under constant forces in VASP, 2 runs (20 atoms): 398 to 746 s each on 16 vCPUs (AMD EPYC).", "LDA levels on a fine mesh in VASP (20 atoms): 132 s on 16 vCPUs (AMD EPYC).", "HSE06 single point in VASP, 2 runs (20 atoms): 544 to 689 s each on 32 vCPUs (AMD EPYC).", "dielectric-dependent hybrid single point in VASP (20 atoms): 645 s on 32 vCPUs (AMD EPYC)."]}